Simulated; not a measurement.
{"material": "amorphous La₅₀Nb₃₇Ta₁₃ oxide", "nominal_atomic_percent": {"La": 16.67, "Nb": 12.33, "O": 66.67, "Ta": 4.33}, "how_its_cells_were_made": "The learned potential PET-MAD-S 1.6 cooled 6 melts of about 101 atoms (starting temperature 3400 to 4200 K) at 75 to 93 K/ps, with its pressure corrected to DFT's, to 45% of their starting temperature, and then to 300 K in a few ps. VASP, in r²SCAN+rVV10 without spin, then relaxed each glass's atoms and volume at 0 K. Springs kept the hot anions from pairing. So fast a quench leaves more disorder than a real glass has, and the composition may really crystallise or unmix.", "cell": "Number 4 of 6. One cell's values scatter about the glass's.", "atoms_in_the_cell": {"La": 17, "Nb": 12, "O": 68, "Ta": 5}, "structure": {"method": "A learned potential's quench, last relaxed in r²SCAN+rVV10 by our DFT code.", "cubic_cell_side_angstrom": 11.514, "positions_angstrom": {"La": [[8.35, 3.37, 9.81], [9.26, 7.83, 5.87], [6.09, 0.06, 1.67], [8.67, 3.03, 5.95], [3.23, 6.4, 10.69], [5.75, 9.51, 5.85], [9.03, 9.2, 1.91], [1.31, 10.84, 2.64], [5.31, 2.86, 7.83], [0.44, 2.28, 8.9], [9.38, 1.83, 2.21], [3.38, 4.08, 3.0], [10.18, 7.01, 10.48], [6.18, 6.63, 2.45], [1.63, 8.55, 7.39], [6.65, 8.67, 10.48], [3.33, 0.31, 10.42]], "Nb": [[0.5, 7.41, 2.71], [5.78, 1.5, 4.72], [8.73, 11.07, 4.57], [10.58, 5.18, 7.7], [0.91, 3.57, 0.46], [9.78, 11.33, 10.8], [6.69, 6.49, 7.91], [6.78, 0.03, 8.31], [9.94, 10.94, 7.48], [2.58, 0.88, 6.47], [2.36, 5.29, 6.86], [1.13, 9.23, 11.02]], "O": [[8.18, 11.31, 2.63], [7.85, 1.34, 4.51], [8.46, 6.7, 2.67], [1.82, 6.66, 5.69], [1.79, 0.76, 4.48], [10.89, 9.47, 6.85], [4.44, 1.8, 0.49], [7.07, 4.67, 7.91], [7.29, 2.22, 0.78], [4.01, 1.79, 5.62], [5.01, 7.31, 0.42], [8.53, 3.94, 3.02], [3.73, 10.64, 2.18], [9.8, 1.69, 10.6], [6.35, 3.03, 5.72], [7.61, 1.85, 8.07], [4.02, 4.59, 7.01], [10.96, 6.28, 1.49], [1.91, 3.95, 5.07], [1.82, 8.7, 3.65], [8.41, 5.03, 0.3], [8.07, 7.43, 8.68], [9.79, 0.68, 6.15], [8.18, 9.22, 4.22], [10.06, 3.23, 7.9], [5.59, 0.78, 9.49], [10.4, 10.92, 3.86], [5.88, 11.18, 4.16], [0.89, 4.37, 7.64], [1.99, 6.22, 3.03], [2.69, 10.61, 6.7], [4.81, 10.15, 11.29], [10.8, 9.54, 10.54], [10.79, 7.55, 4.02], [5.27, 4.61, 1.55], [9.56, 5.39, 6.16], [5.3, 2.19, 3.08], [1.71, 10.85, 0.32], [0.13, 8.9, 1.55], [5.89, 0.4, 6.68], [1.46, 2.01, 11.13], [2.91, 1.53, 8.27], [2.65, 8.32, 0.66], [8.5, 7.97, 0.06], [11.13, 6.96, 7.87], [10.68, 3.65, 1.38], [10.57, 2.61, 4.32], [5.34, 6.91, 9.1], [11.05, 0.09, 8.87], [6.12, 9.75, 8.26], [2.54, 6.5, 8.28], [1.01, 7.37, 10.55], [9.49, 5.29, 9.21], [0.3, 4.31, 10.42], [6.34, 9.15, 1.63], [2.47, 4.6, 0.72], [8.1, 10.82, 11.44], [6.82, 7.31, 6.18], [8.26, 10.24, 6.45], [2.14, 9.69, 9.5], [0.9, 1.79, 6.51], [3.78, 8.25, 5.86], [4.49, 8.23, 3.14], [8.61, 10.88, 8.95], [1.39, 2.69, 2.66], [10.51, 11.44, 1.0], [4.37, 5.87, 4.12], [5.82, 3.68, 10.22]], "Ta": [[9.31, 5.17, 1.87], [4.3, 9.07, 1.32], [0.87, 2.47, 4.51], [5.7, 3.14, 0.47], [3.19, 7.38, 4.3]]}}, "density": {"method": "The volume that VASP's r²SCAN+rVV10 gave after the learned potential's quench.", "known_error": "It was 4% from the measured density (root mean square) in 45 oxide glasses and dense films.", "g_per_cm3": 5.95}, "thermal_conductivity": {"method": "Calculated by the harmonic theory of Allen and Feldman, in r²SCAN+rVV10 without spin, by our plane-wave PAW DFT code. That relaxed the cell's atoms again at its volume, to 0.003 eV/Å, and found its force constants by perturbation theory, at 500 eV and Γ. They were interpolated to 4×4×4 wavevectors, with the long-ranged forces of the Born charges. A mode's diffusivity sums its couplings to the others by the heat flux, and we gave that sum's delta function a Gaussian's standard deviation of 0.92 meV, which is four spacings of the lower half of the modes. The modes have Bose–Einstein statistics, and the structure is frozen at every temperature. Anharmonicity, the long free paths of sound waves, any electrons' heat and a film's interfaces are left out.", "known_error": "It usually reads low, and it failed its check on films. For about 55 bulk oxide glasses at room temperature, it gave a median 0.8 of the measured value, and 0.65 to 1.1 for eight in ten. About a quarter of those were measured as diffusivities, which we multiplied by our own heat capacities. For 19 oxide and nitride films the median was 0.8 too, but that range was 0.5 to 1.6, and it predicted the changes between one laboratory's films no better than assuming none. In–Zn and In–Ga–Zn oxides read 0.45 to 0.75, and no oxide of Hf or Zr could be checked. Other temperatures are nearly unchecked, and the cold values can be much lower still, as Si₃N₄'s was at 100 K.", "at_300_k_w_per_m_k": 0.649, "along_x_y_and_z_at_300_k_w_per_m_k": [0.634, 0.673, 0.64], "by_temperature_w_per_m_k": {"100 K": 0.364, "150 K": 0.475, "200 K": 0.553, "250 K": 0.609, "300 K": 0.649, "400 K": 0.7, "500 K": 0.729, "600 K": 0.747}}, "dielectric_response": {"method": "Perturbation theory in r²SCAN+rVV10 by our DFT code, on a shifted 2×2×2 mesh, with the ions' part from the harmonic modes at Γ. One soft mode can dominate that part in a cell.", "known_error": "These weren't themselves checked against measurements. In 356 oxide cells both constants were a median 2% above those of a method in VASP, whose static constant erred by about 25% against measured oxides. That one was 1.6 to 1.8 times too high for five of nine films with much La or Zr, and only 0.4 to 0.6 of the four highest measured constants, those of Nb₂O₅, SrTa₂O₆, LaLuO₃ and a bismuth borate.", "electronic_dielectric_constant": 4.19, "static_dielectric_constant": 21.0, "mean_born_charges_e": {"La": 4.35, "Nb": 5.19, "O": -2.38, "Ta": 5.21}}, "run_times": ["r²SCAN+rVV10 relaxation, perturbation theory with a field and Allen–Feldman sums in our DFT code (102 atoms): 715 s on 16 vCPUs (AMD EPYC)."]}